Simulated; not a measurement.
{"formula": "YZrPd2", "space_group": "P4/mmm", "property": "relaxed structure and formation energy", "method": {"name": "r²SCAN", "program": "our DFT code", "known_error": "On alloys and other crystals with few anions or none in our tests, it missed measured formation enthalpies by 0.05 eV per atom and volumes by 1.5% on average. Its competing phases and elements may have used any of our builds. Put on one zero, their energies agreed within 0.13 meV per atom in nine of ten, but about one magnetic run in fifty ended in another state."}, "notes": ["A learned potential took the relaxation's first steps, and DFT finished it. No distortion of lower symmetry was looked for, except any that an order of spins or orbitals brings, so the crystal may be unstable against one.", "The hull is built from a list of measured and predicted phases of these elements, in the same method. Most of those were relaxed by a learned potential and then loosely by DFT, which in a few left the potential's cell as it was.", "In our tests the cohesive energies of 22 transition metals missed by 0.4 eV per atom on average, and a compound carries its elements' errors in proportion.", "The states at the Fermi level are averaged over about 0.1 eV.", "The formation energy is relative to hcp Y (ferromagnetic in r²SCAN, unlike the real metal; the moments lower that metal by about 40 meV per Y atom), ω-Zr (lower in r²SCAN than its usual form) and fcc Pd (ferromagnetic in r²SCAN, unlike the real metal; the moments lower that metal by about 10 meV per Pd atom).", "Our list of phases has no other structure of this formula, so none was compared."], "structure": {"cell": {"a": 3.394, "c": 7.022}, "sites": [["Y", "1a", 0, 0, 0], ["Zr", "1b", 0, 0, 0.5], ["Pd", "2h", 0.5, 0.5, 0.2858]], "relaxed_in": "r²SCAN", "before_relaxation": {"source": "a calculated one from the Alexandria database", "space_group": "P4/mmm", "cell": {"a": 3.432, "c": 6.969}, "sites": [["Y", "1a", 0, 0, 0], ["Zr", "1b", 0, 0, 0.5], ["Pd", "2h", 0.5, 0.5, 0.2811]]}}, "values": {"formation_energy_eV_per_atom": -0.73, "energy_above_hull_meV_per_atom": 70, "cohesive_energy_eV_per_atom": 5.23, "band_gap_eV": 0.0, "states_at_fermi_level_per_eV_per_atom": 0.91, "unenhanced_sommerfeld_coefficient_mJ_per_K2_per_mol_of_atoms": 2.15, "density_g_per_cm3": 8.07, "volume_Å3_per_atom": 20.23, "magnetic_order": "none", "dimensions_of_bonding": 3, "is_polar": false, "nearest_neighbours_Å": {"Zr–Pd": 2.83, "Y–Pd": 3.13}, "neighbours": {"Y": "8 Pd at 3.13 Å, 4 Y at 3.39 Å and 2 Zr at 3.51 Å", "Zr": "8 Pd at 2.83 Å, 4 Zr at 3.39 Å and 2 Y at 3.51 Å", "Pd": "4 Zr at 2.83 Å, 5 Pd (1 at 3.01 and 4 at 3.39 Å) and 4 Y at 3.13 Å"}, "lowest_mixture_of_other_formulas": [{"formula": "YPd", "space_group": "Cmcm", "share_of_atoms": 0.5, "formation_energy_eV_per_atom": -0.921, "structure_is_from": "the Materials Project"}, {"formula": "ZrPd", "space_group": "Cmcm", "share_of_atoms": 0.5, "formation_energy_eV_per_atom": -0.68, "structure_is_from": "the Materials Project"}], "energy_above_that_mixture_meV_per_atom": 70}, "repeats": [{"of": "relaxation and ground state", "report": ["VASP relaxed YZrPd₂ again in r²SCAN, from our DFT code's structure but with its own starting spins, with VASP's own PAW files and energies of the elements. Our DFT code's values are in brackets.", "It has space group P4/mmm, with a = 3.403 Å (3.394 Å), c = 6.994 Å (7.022 Å), and no atom shifted by more than 0.003 Å within the cell.", "Formation energy: −0.733 eV per atom (−0.730).", "Volume: 20.25 Å³ per atom (20.23).", "Gap: 0.00 eV (0.00)."], "run_times": {"this_calculation": ["The learned potential PET-OMat, finite-difference Hessian to precondition DFT's relaxation, 2 runs (4 atoms): 6 to 7 s each on 4 vCPUs (AMD EPYC)."]}}], "notes_on_the_results": {"notes": ["No lower state came from starting with parallel or opposed spins."]}, "run_times": {"relaxation_and_ground_state": ["The learned potential PET-MAD, first guess at the structure, which DFT may not use (4 atoms): 9 s on 4 vCPUs (AMD EPYC).", "Our DFT code, r²SCAN single point, 16 runs: from 4 s (4 atoms, 400 k-points, light settings) to 25 s (8 atoms, 200 k-points, spin-polarised, light settings) on 4 vCPUs (Intel Xeon), summing to 2.8 min.", "Our DFT code, r²SCAN relaxation (4 atoms, 486 k-points, 5 steps): 13 s on 4 vCPUs (Intel Xeon).", "Our DFT code, r²SCAN relaxation (4 atoms, 2,700 k-points, 7 steps): 8 s on 16 vCPUs (AMD EPYC).", "Our DFT code, r²SCAN single point with band energies (4 atoms, 512 k-points, bands at 256 k-points): 10 s on 4 vCPUs (Intel Xeon).", "Together these used 15 vCPU-minutes."]}}